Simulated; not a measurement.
{"formula": "LaPdPtGa", "space_group": "P-3m1", "property": "electric field gradients and quadrupole couplings", "method": {"name": "r²SCAN", "program": "our DFT code", "known_error": "These runs use's own PAW data, which differ from the ground state's."}, "notes": ["The gradients are for atoms at rest. Vzz is the tensor's principal value of largest size. A coupling is the size of eQVzz/h, for the isotope's tabulated quadrupole moment Q (Stone, IAEA, INDC(NDS)-0833, 2021). A site's number counts its element's sites in the structure's order.", "Spin–orbit coupling is left out, which can move the gradients at and beside Pt. In our tests it moved some heavy elements' by next to nothing, and Bi's in Bi₂Se₃ by over half.", "We haven't compared a gradient at Pt with measurement, so the known error doesn't cover it."], "caution": "Some of these results are doubtful; see the notes after them.", "values": {"sites": {"La": {"Vzz_1e21_V_per_m2": -10.1, "asymmetry": 0.0, "isotope": "139La", "quadrupole_coupling_size_MHz": 50.3, "highest_NQR_line_MHz": 10.8}, "Pd": {"Vzz_1e21_V_per_m2": 8.32, "asymmetry": 0.0, "isotope": "105Pd", "quadrupole_coupling_size_MHz": 133, "highest_NQR_line_MHz": 39.8}, "Pt": {"Vzz_1e21_V_per_m2": 16.0, "asymmetry": 0.0, "Vzz_axis": "along c"}, "Ga1": {"Vzz_1e21_V_per_m2": 8.04, "asymmetry": 0.0, "isotope": "69Ga", "quadrupole_coupling_size_MHz": 33.2, "highest_NQR_line_MHz": 16.6}, "Ga2": {"Vzz_1e21_V_per_m2": 11.0, "asymmetry": 0.0, "isotope": "69Ga", "quadrupole_coupling_size_MHz": 45.6, "highest_NQR_line_MHz": 22.8}}}, "structure": {"cell": {"a": 4.414, "c": 9.818}, "sites": [["La", "2d", "1/3", "2/3", 0.2452], ["Pd", "2d", "1/3", "2/3", 0.561], ["Pt", "2d", "1/3", "2/3", 0.9279], ["Ga", "1a", 0, 0, 0], ["Ga", "1b", 0, 0, 0.5]], "relaxed_in": "r²SCAN", "starting_structure": "a calculated one from the Open Quantum Materials Database"}, "ground_state": {"method": "r²SCAN", "program": "our DFT code", "energy_above_hull_meV_per_atom": 49, "magnetic_order": "none"}, "notes_on_the_results": {"notes": ["By Löwdin's projections in our DFT code, Pt's d orbitals hold 9.01 electrons, and dxy + dx²−y² − (dxz + dyz)/2 − dz² is −0.08, with z along the axis of Vzz. These counts move charge from anions to cations, so they compare only between sites with like neighbours, and to about 0.03 electron. A positive imbalance makes Vzz more positive, but uneven p orbitals, which aren't counted, often outweigh it.", "The gradient at Pd and Pt is what is left of large parts that cancel. In our repeats of gradients over 0.3 × 10²¹ V/m² that passed our other checks, our DFT code's and VASP's sizes differed by over a quarter at 3 of 36 sites of Pd.", "At La, Pd, Ga1 and Ga2, a coarser mesh of k-points may change the gradient by up to a quarter, or by 0.04 × 10²¹ V/m² where it is small."]}, "run_times": {"this_property": ["Our DFT code, r²SCAN single point with electric field gradients (8 atoms, 3,087 k-points): 2.1 min on 4 vCPUs (Intel Xeon).", "Our DFT code, r²SCAN single point with electric field gradients on a coarser k-mesh as a check (8 atoms, 1,125 k-points): 1.8 min on 4 vCPUs (Intel Xeon).", "Our DFT code, r²SCAN single point (8 atoms, 605 k-points): 22 s on 4 vCPUs (AMD EPYC).", "Together these used 17 vCPU-minutes."]}}